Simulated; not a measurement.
{"formula": "Ti3Al", "space_group": "Pmmn", "property": "magnetic ordering temperature, exchange couplings and magnons", "method": {"name": "r²SCAN linear response, with a classical Monte Carlo", "program": "The DFT code and UppASD 6.0.2"}, "notes": ["The spins are turned slightly, with all the electrons free to relax, and the energy is mapped on E = −Σ J e·e over pairs of unit vectors, so a positive J favours parallel spins.", "The model leaves out anisotropy, which can hold a collinear order against a small gain.", "The Curie–Weiss temperature is much rougher than an ordering temperature, and can have the wrong sign where couplings compete.", "A coupling's neighbours are the number of such pairs that an atom of its first site has, on average.", "An element's sites are numbered as they come in the structure."], "caution": "Some of these results are doubtful; see the notes after them.", "values": {"neel_temperature_K": null, "mean_field_temperature_K": null, "curie_weiss_temperature_K": 71, "model_keeps_the_order": false, "magnon_bandwidth_meV": null, "mean_spins_with_what_they_induce_μB": {"Ti2": 0.25}, "chief_couplings": [{"pair": "Ti2–Ti2", "distance_Å": 2.77, "neighbours": 1, "spins": "parallel", "J_meV": 0.29}, {"pair": "Ti2–Ti2", "distance_Å": 2.8, "neighbours": 2, "spins": "opposed", "J_meV": 3.34}, {"pair": "Ti2–Ti2", "distance_Å": 2.82, "neighbours": 1, "spins": "parallel", "J_meV": 2.28}, {"pair": "Ti2–Ti2", "distance_Å": 3.96, "neighbours": 4, "spins": "opposed", "J_meV": -0.59}, {"pair": "Ti2–Ti2", "distance_Å": 4.64, "neighbours": 2, "spins": "parallel", "J_meV": 3.95}, {"pair": "Ti2–Ti2", "distance_Å": 5.15, "neighbours": 2, "spins": "parallel", "J_meV": 2.52}, {"pair": "Ti2–Ti2", "distance_Å": 5.43, "neighbours": 2, "spins": "parallel", "J_meV": 1.8}, {"pair": "Ti2–Ti2", "distance_Å": 5.59, "neighbours": 2, "spins": "parallel", "J_meV": -2.32}, {"pair": "Ti2–Ti2", "distance_Å": 5.85, "neighbours": 2, "spins": "parallel", "J_meV": 2.48}]}, "structure": {"origin_choice": 2, "cell": {"a": 4.642, "b": 5.589, "c": 5.149}, "sites": [["Ti", "2a", 0.25, 0.25, 0.1387], ["Ti", "4e", 0.25, 0.0024, 0.6524], ["Al", "2b", 0.25, 0.75, 0.1644]], "relaxed_in": "r²SCAN", "starting_structure": "a calculated one from the Open Quantum Materials Database"}, "ground_state": {"method": "r²SCAN", "program": "dft", "energy_above_hull_meV_per_atom": 13, "magnetic_order": "antiferromagnetic", "kind_of_order_is_decided_in_this_method": null}, "repeats": [{"of": "the spins' linear response", "report": ["It gave no result. No other code that we have gives this response for a metal."]}], "notes_on_the_results": {"notes": ["In this calculation it is a metal. The moment on Ti1 (0.23 μB) counts as induced, and not as a spin. Induced moments are by Hirshfeld's partitioning.", "All of one atom's couplings add up to: Ti2 +20.4 meV. In such a sum each counts as positive where it favours this order. The model fades them out between 12 and 24 Å, and each sum is of the faded ones, though the chief couplings are given whole. Couplings that aren't listed change these sums markedly. In the model, parallel spins lie 0.97 meV per spin above this order, with the structure held.", "Cooled in UppASD, the model ends in a spiral or canted state, 11 meV per spin below this order. That gain is 52.4% of the cooled state's energy. In that state the Ti2–Ti2 pairs at 2.80 Å that are opposed in this order have a mean cosine of +0.91, and the Ti2–Ti2 pairs at 5.59 Å that are parallel in this order have a mean cosine of −0.81.", "In a classical Monte Carlo (UppASD) the cooled state orders at 141 K, against 166 K in mean field. Since that state isn't the collinear order that was calculated, neither of its temperatures is given as a value. Couplings from small turns may not hold so far from the calculated order, so they suggest only that turning some spins would lower it. Moments this small change their size as they turn, which the model leaves out, so the temperatures may be wrong by a factor of two or more.", "The response is on a k-mesh of 686 points, with a smearing of 0.1 eV.", "A metal's distant couplings converge slowly. In our test on 142 metals of up to 16 atoms, by the force theorem, a k-mesh 1.5 times as fine, with the couplings faded out by 36 Å, changed the mean-field temperature by a median 1%. It changed those stiffnesses and magnon speeds that we would give as values by a median 3%, and one in ten by over 14%, and it reversed the order's stability against small turns in 9 of the metals.", "The remaining notes are on the crystal's structure and ground state.", "Whether the kind of order is decided isn't given, since it didn't pass our checks.", "The crystal lies 13 meV per atom above another structure of this formula, one from the Materials Project in space group P6_3/mmc.", "DFT often gives a metal weak moments that the real one lacks, so this one's may not be real."]}, "run_times": {"this_property": ["r²SCAN single point (8 atoms, 120 k-points, spin-polarised, light settings): 18 s on 4 vCPUs (AMD EPYC).", "r²SCAN single point with exchange couplings (8 atoms, 686 k-points, spin-polarised): 57 min on 16 vCPUs (Intel Xeon).", "UppASD, classical Heisenberg Monte Carlo temperature scan with the model's ground state (4 spins and 3,488 couplings per cell, supercells of some thousands of spins): 7.3 min on 4 vCPUs (Intel Xeon).", "Together these used 16 vCPU-hours."]}}